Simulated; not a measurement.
{"formula": "AgZn2", "space_group": "Cm", "property": "electric field gradients and quadrupole couplings", "method": {"name": "r²SCAN", "program": "dft", "known_error": "In our tests on 74 crystals, 83 quadrupole couplings of various elements lay typically 10% from the measured ones, and within 25% four times in five, though small ones can be far off."}, "notes": ["The gradients are for atoms at rest. Vzz is the tensor's principal value of largest size. A coupling is the size of eQVzz/h, for the isotope's tabulated quadrupole moment Q (Stone, IAEA, INDC(NDS)-0833, 2021). A site's number counts its element's sites in the structure's order."], "caution": "Some of these results are doubtful; see the notes after them.", "structure": {"cell": {"a": 10.062, "b": 2.837, "c": 6.548, "beta": 103.27}, "sites": [["Ag", "2a", 0, 0, 0], ["Ag", "2a", 0.3248, 0, 0.6502], ["Zn", "2a", 0.0507, 0, 0.6007], ["Zn", "2a", 0.3817, 0, 0.2683], ["Zn", "2a", 0.6615, 0, 0.3261], ["Zn", "2a", 0.7199, 0, 0.9388]], "relaxed_in": "r²SCAN", "starting_structure": "a calculated one from the Alexandria database"}, "values": {"sites": {"Ag1": {"Vzz_1e21_V_per_m2": -1.57, "asymmetry": 0.17}, "Ag2": {"Vzz_1e21_V_per_m2": 0.72, "asymmetry": 0.53}, "Zn1": {"Vzz_1e21_V_per_m2": -2.05, "asymmetry": 0.1, "Vzz_axis": "at 23° to its shortest bond (to Ag)", "isotope": "67Zn", "quadrupole_coupling_size_MHz": 6.04, "highest_NQR_line_MHz": 1.81}, "Zn2": {"Vzz_1e21_V_per_m2": -1.83, "asymmetry": 0.06, "Vzz_axis": "at 15° to its shortest bond (to Ag)", "isotope": "67Zn", "quadrupole_coupling_size_MHz": 5.41, "highest_NQR_line_MHz": 1.62}, "Zn3": {"Vzz_1e21_V_per_m2": -1.09, "asymmetry": 0.3, "Vzz_axis": "at 68° to its shortest bond (to Zn)", "isotope": "67Zn", "quadrupole_coupling_size_MHz": 3.2, "highest_NQR_line_MHz": 0.944}, "Zn4": {"Vzz_1e21_V_per_m2": -1.9, "asymmetry": 0.09, "Vzz_axis": "at 34° to its shortest bond (to Ag)", "isotope": "67Zn", "quadrupole_coupling_size_MHz": 5.61, "highest_NQR_line_MHz": 1.68}}}, "ground_state": {"method": "r²SCAN", "program": "dft", "energy_above_hull_meV_per_atom": 18, "magnetic_order": "none"}, "notes_on_the_results": {"notes": ["At Zn3, a coarser mesh of k-points changes the gradient by 7%.", "At Ag1 and Ag2, a coarser mesh of k-points may change the gradient by up to a quarter, or by 0.04 × 10²¹ V/m² where it is small.", "The remaining notes are on the crystal's structure and ground state.", "The crystal lies 18 meV per atom above another structure of this formula, one built by analogy with a form of AgBe₂, in space group Fd-3m."]}, "run_times": {"this_property": ["r²SCAN single point with electric field gradients, 2 runs (6 atoms): 27 s (2,304 k-points) and 51 s (5,120 k-points) on 16 vCPUs (AMD EPYC)."]}}